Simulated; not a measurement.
{"formula": "YRu4Sb12", "space_group": "Im-3", "property": "Bader charges", "method": {"name": "r²SCAN, with Bader's analysis of the density", "program": "our DFT code", "known_error": "In our tests on over 100 crystals, our DFT code's and VASP's mean charges of an element differed by 0.01 e in the median, and by about 0.3 e at most, in perchlorates, where our DFT code's match a calculation with all the electrons."}, "notes": ["A Bader charge is not an oxidation state: in a salt it's usually smaller, and in an alloy it also counts how the atoms share the space.", "Our own script averages the atoms' charges, and gives any maximum of the density on a bond between two like atoms of a non-metal or metalloid to those atoms.", "Electrons between the atoms, as in an electride, count as an atom's unless the density has a maximum there.", "The values leave out spin–orbit coupling."], "values": {"mean_charges_e": {"Y": 1.76, "Ru": -0.54, "Sb": 0.03}, "mean_basin_volumes_Å3": {"Y": 18.6, "Ru": 19.4, "Sb": 25.7}}, "structure": {"cell": {"a": 9.321}, "sites": [["Y", "2a", 0, 0, 0], ["Ru", "8c", 0.25, 0.25, 0.25], ["Sb", "24g", 0, 0.1569, 0.3395]], "relaxed_in": "r²SCAN", "starting_structure": "a calculated one from the Alexandria database"}, "ground_state": {"method": "r²SCAN", "program": "our DFT code", "energy_above_hull_meV_per_atom": 38, "magnetic_order": "none"}, "run_times": {"this_property": ["Our DFT code, r²SCAN single point with Bader charges (17 atoms, 6×6×6 k-mesh): 32 s on 4 vCPUs (AMD EPYC)."]}}